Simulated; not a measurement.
{"formula": "TlZnRhF6", "space_group": "Imma", "property": "orbital make-up of the electronic states", "method": {"name": "r²SCAN, with Löwdin's projections of the states", "program": "our DFT code", "known_error": "In our tests on 61 crystals, our DFT code and VASP agreed within 0.05 eV on a centre and 1 point on a share nine times in ten, but another choice of orbitals often changes a share by 10 to 60% of itself, and typically moves a centre by 0.1 eV, or by 0.3 for an early metal's d and 0.7 for a metal's p."}, "notes": ["Our DFT code projects the states on free atoms' orbitals, made orthogonal by Löwdin's method, and our own script averages over energy, so counts and shares are approximate.", "A shell's centre is the mean energy of the middle 80% of its filled states, over all its element's atoms, and its marks are the means around their 10% and 90% points. Its count includes its share of the bonds, so a formally empty shell has one too.", "What a shell has below the lowest energy that is counted, as in the 2s bands of N, O and F, is left out, so its count can be short.", "In our tests against measurement (in arXiv:1505.05245 and arXiv:2007.11150), r²SCAN put the d states of Zn and Cd 1.6 to 3.2 eV too high.", "Energies are from the valence-band top, and states are counted down to −12 eV, or −17 for Tl 6s and Zn 3d. A shell may have gaps between its marks, so its centre is a mean and needn't be a level. Weight in a distant band can pull a mark far out, and the centre too.", "The shares of the highest filled and the lowest empty state are means over any states that are degenerate with them. Those within 0.3 eV can differ, since a flatter band nearby can outweigh that state.", "The rest of the states lies in shells that aren't named, such as most elements' outer s, or in no orbital, as between the atoms. Most metals' empty p shells aren't projected on, so their neighbours' counts and shares take in part of that weight.", "These states are calculated without spin–orbit coupling, which would split Tl 6p.", "The remaining notes are on the crystal's structure and ground state.", "In our tests on compounds of Rh, Ir, Pd, Pt or Au with oxygen or a halogen, the gap in r²SCAN was typically 30 to 50% narrower than HSE06's, which may itself be too wide."], "values": {"filled_shells": {"Tl 6s": {"electrons_per_atom": 1.9, "centre_eV": -3.47, "lower_mark_eV": -5.7, "upper_mark_eV": -2.3}, "Tl 6p": {"electrons_per_atom": 0.3, "centre_eV": -4.05, "lower_mark_eV": -6.0, "upper_mark_eV": -1.0}, "Zn 3d": {"electrons_per_atom": 9.9, "centre_eV": -4.2, "lower_mark_eV": -6.1, "upper_mark_eV": -2.2}, "Rh 4d": {"electrons_per_atom": 7.1, "centre_eV": -1.94, "lower_mark_eV": -6.5, "upper_mark_eV": -0.2}, "F 2p": {"electrons_per_atom": 5.6, "centre_eV": -4.41, "lower_mark_eV": -6.5, "upper_mark_eV": -2.2}}, "shares_within_0.3_eV_of_the_valence_band_top_percent": {"Rh 4d": 72, "F 2p": 25, "Zn 3d": 1, "Tl 6p": 1, "the rest": 1}, "shares_within_0.3_eV_of_the_conduction_band_bottom_percent": {"Rh 4d": 71, "F 2p": 21, "the rest": 7}, "shares_of_the_highest_filled_state_percent": {"Rh 4d": 71, "F 2p": 27, "the rest": 2}, "shares_of_the_lowest_empty_state_percent": {"Rh 4d": 72, "F 2p": 20, "Tl 6p": 1, "the rest": 8}}, "structure": {"cell": {"a": 7.261, "b": 7.26, "c": 10.567}, "sites": [["Tl", "4e", 0, 0.25, 0.5745], ["Zn", "4c", 0.25, 0.25, 0.25], ["Rh", "4a", 0, 0, 0], ["F", "4e", 0, 0.25, 0.3185], ["F", "4e", 0, 0.25, 0.9236], ["F", "16j", 0.2038, 0.0501, 0.1189]], "relaxed_in": "r²SCAN", "starting_structure": "a calculated one from the Alexandria database"}, "ground_state": {"method": "r²SCAN", "program": "our DFT code", "energy_above_hull_meV_per_atom": 6, "magnetic_order": "none"}, "run_times": {"this_property": ["Our DFT code, r²SCAN single point with density of states (18 atoms, 5×5×5 k-mesh, 11×11×11 k-mesh for the density of states): 51 s on 16 vCPUs (Intel Xeon)."]}}